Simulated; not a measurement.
{"formula": "ClO2", "space_group": "Pbca", "property": "relaxed structure and formation energy", "method": {"name": "r²SCAN+rVV10", "program": "dft", "known_error": "On crystals of molecules or chains in our tests, it missed measured formation enthalpies by 0.07 eV per atom and volumes by 3% on average. Its competing phases and elements may have used any of our builds. Put on one zero, their energies agreed within 0.13 meV per atom in nine of ten, but about one magnetic run in fifty ended in another state."}, "notes": ["The hull is built from a list of measured and predicted phases of these elements, in the same method. Most of those were relaxed by a learned potential and then loosely by DFT, which in a few left the potential's cell as it was.", "The cohesive energy is relative to free atoms, and not to free molecules.", "A label such as O1 counts that element's sites, in the structure's order.", "The formation energy is relative to Cl₂ molecules and O₂ molecules."], "caution": "Some of these results are doubtful; see the notes after them.", "values": {"formation_energy_eV_per_atom": 0.082, "energy_above_hull_meV_per_atom": 196, "cohesive_energy_eV_per_atom": 2.25, "band_gap_eV": 0.96, "gap_is_direct": true, "least_direct_gap_eV": 0.96, "density_g_per_cm3": 2.47, "volume_Å3_per_atom": 15.12, "magnetic_order": "none", "dimensions_of_bonding": 0, "is_polar": false, "nearest_neighbours_Å": {"Cl–O": 1.47}, "neighbours": {"Cl": "2 O at 1.47 and 1.49 Å (115° apart)", "O1": "1 Cl at 1.47 Å", "O2": "1 Cl at 1.49 Å"}, "lowest_mixture_of_other_formulas": [{"formula": "O2", "space_group": "C2/m", "share_of_atoms": 0.667, "formation_energy_eV_per_atom": -0.068, "structure_is_from": "the Materials Project"}, {"formula": "Cl2", "space_group": "Cmce", "share_of_atoms": 0.333, "formation_energy_eV_per_atom": -0.207, "structure_is_from": "the Materials Project"}], "energy_above_that_mixture_meV_per_atom": 196}, "structure": {"cell": {"a": 5.305, "b": 10.572, "c": 6.469}, "sites": [["Cl", "8c", 0.1728, 0.114, 0.008], ["O", "8c", 0.0774, 0.2103, 0.153], ["O", "8c", 0.2201, 0.5125, 0.601]], "relaxed_in": "r²SCAN+rVV10", "before_relaxation": {"source": "a calculated one from the Materials Project", "space_group": "Pbca", "cell": {"a": 5.467, "b": 10.586, "c": 6.526}, "sites": [["Cl", "8c", 0.1663, 0.1141, 0.0046], ["O", "8c", 0.0746, 0.2111, 0.1462], ["O", "8c", 0.2143, 0.511, 0.5996]]}}, "notes_on_the_results": {"notes": ["DFT reaches this structure both by itself and after a learned potential has taken the relaxation's first steps. No distortion of lower symmetry was looked for, except any that an order of spins or orbitals brings, so the crystal may be unstable against one.", "The strongest bonds, judged by their lengths, form separate ClO₂ groups, and the shortest contact between those is Cl–O at 2.45 Å.", "Learned potentials relaxed some other structures of this formula and put them higher, and DFT didn't calculate them, so one may still be lower.", "No moments survive from a start with parallel spins.", "The band gap is direct, at Γ.", "In our tests on crystals of molecules, so narrow a gap in r²SCAN+rVV10 was typically 25 to 40% narrower than HSE06's, which may itself be too narrow."]}, "run_times": {"relaxation_and_ground_state": ["r²SCAN+rVV10 single point (24 atoms, 24 k-points, spin-polarised): 26 s on 4 vCPUs (Intel Xeon).", "r²SCAN+rVV10 single point (24 atoms, 36 k-points, spin-polarised): 6 s on 16 vCPUs (AMD EPYC).", "r²SCAN+rVV10 relaxation, 5 runs (24 atoms): from 4 s (48 k-points, 2 steps) to 13 s (24 k-points, 15 steps) on 16 vCPUs (AMD EPYC), summing to 43 s.", "r²SCAN+rVV10 single point with band energies, 2 runs (24 atoms, 72 k-points): 6 s (bands at 11 k-points) and 9 s (bands at 88 k-points) on 16 vCPUs (AMD EPYC).", "Together these used 19 vCPU-minutes."]}}